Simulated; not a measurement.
{"formula": "V2O3(SeO4)2", "space_group": "C2/c", "property": "Seebeck coefficient against doping and temperature", "of": {"carriers": "holes"}, "method": {"name": "Boltzmann equation at a constant relaxation time, on r²SCAN's bands with spin–orbit coupling", "program": "The DFT code and BoltzTraP2 26.3.1", "known_error": "In our only tests with gaps over 1 eV in r²SCAN, on three oxides and TiCoSb, whose gaps reach 2.2 eV, it fell short of all 14 measured coefficients, typically by a third. Our checks add no k-points between the lines that a note describes, so a value can occasionally be off by several times what they show, above all where many bands cross near an edge, as in a supercell."}, "notes": ["Each mass is that of one parabolic band with as many holes and the same conductivity or Seebeck coefficient.", "The values without an axis are for grains of all orientations side by side. In so low a symmetry the axes are the conductivity's principal ones, which are found anew at each doping and temperature.", "While one sign of carrier conducts, the coefficient depends on how the relaxation time changes with energy, and not on its length. The second set of values has scattering in proportion to the density of states, which in doped crystals missed measurements by more, nearly always falling short, and sometimes had the wrong sign.", "Doping only moves the Fermi level in the static crystal's bands, which is crude at 10²¹ per cm³. Phonon drag and polarons are left out, and whether the crystal can be so doped or so heated isn't calculated.", "The remaining notes are on the crystal's structure and ground state.", "In our tests on thirteen oxides of pentavalent V, the gap in r²SCAN was from 13% narrower than the measured one to 30% wider, and more often wider."], "caution": "Some of these results are doubtful; see the notes after them.", "structure": {"cell": {"a": 15.398, "b": 5.567, "c": 9.815, "beta": 111.54}, "sites": [["V", "8f", 0.1214, 0.0863, 0.2933], ["Se", "8f", 0.1467, 0.3647, 0.5995], ["O", "4e", 0, 0.1123, 0.25], ["O", "8f", 0.0909, 0.4059, 0.1254], ["O", "8f", 0.0956, 0.1095, 0.6181], ["O", "8f", 0.1474, 0.3634, 0.4306], ["O", "8f", 0.1514, 0.1157, 0.9113], ["O", "8f", 0.2445, 0.151, 0.2805]], "relaxed_in": "r²SCAN", "starting_structure": "a calculated one from the Materials Project"}, "values": {"net_doping_per_cm3": [1e+18, 1e+19, 1e+20, 1e+21], "seebeck_coefficient_microvolt_per_K": {"300 K": [721, 523, 324, 130], "600 K": [782, 584, 385, 189], "900 K": [825, 626, 428, 232]}, "seebeck_coefficient_with_scattering_by_density_of_states_microvolt_per_K": {"300 K": [694, 496, 298, 101], "600 K": [751, 552, 354, 155], "900 K": [790, 591, 393, 195]}, "seebeck_coefficient_by_axis_microvolt_per_K": {"best conducting": {"300 K": [714, 515, 317, 120], "600 K": [778, 580, 382, 187], "900 K": [827, 629, 431, 236]}, "second": {"300 K": [722, 524, 326, 129], "600 K": [772, 574, 375, 175], "900 K": [806, 608, 409, 211]}, "third": {"300 K": [786, 587, 392, 212], "600 K": [848, 649, 451, 249], "900 K": [875, 677, 478, 278]}}, "conductivity_over_relaxation_time_1e18_per_ohm_m_s": {"300 K": [0.0061, 0.061, 0.61, 5.5], "600 K": [0.0044, 0.044, 0.43, 3.9], "900 K": [0.0032, 0.032, 0.31, 2.9]}, "conductivity_over_relaxation_time_by_axis_1e18_per_ohm_m_s": {"best conducting": {"300 K": [0.0094, 0.094, 0.93, 8.1], "600 K": [0.0064, 0.064, 0.63, 5.6], "900 K": [0.0046, 0.046, 0.45, 4.2]}, "second": {"300 K": [0.008, 0.08, 0.79, 7.2], "600 K": [0.0055, 0.055, 0.54, 4.9], "900 K": [0.0037, 0.037, 0.37, 3.3]}, "third": {"300 K": [0.00096, 0.0096, 0.097, 1.1], "600 K": [0.0012, 0.012, 0.12, 1.3], "900 K": [0.0012, 0.012, 0.12, 1.1]}}, "fermi_level_below_the_valence_band_top_eV": {"300 K": [-0.16, -0.1, -0.04, 0.03], "600 K": [-0.38, -0.26, -0.14, -0.01], "900 K": [-0.61, -0.43, -0.25, -0.07]}, "conductivity_mass_in_electron_masses": {"300 K": [4.6, 4.6, 4.6, 5.1], "600 K": [6.5, 6.5, 6.5, 7.2], "900 K": [8.9, 8.9, 9.0, 9.7]}, "seebeck_mass_in_electron_masses": {"300 K": [5.8, 5.8, 5.7, 5.0], "600 K": [4.7, 4.7, 4.6, 4.4], "900 K": [4.3, 4.3, 4.3, 4.2]}, "highest_power_factor_over_relaxation_time_1e10_W_per_m_K2_s": {"300 K": 10, "600 K": 14, "900 K": 16}, "doping_at_that_power_factor_per_cm3": {"300 K": 6e+20, "600 K": 1e+21, "900 K": 1e+21}, "seebeck_coefficient_at_that_power_factor_microvolt_per_K": {"300 K": 178, "600 K": 189, "900 K": 232}, "gap_of_these_bands_eV": 2.45}, "ground_state": {"method": "r²SCAN", "program": "dft", "energy_above_hull_meV_per_atom": 28, "magnetic_order": "none"}, "notes_on_the_results": {"notes": ["The bands have a gap of 2.45 eV, against a gap of 2.45 eV without spin–orbit coupling.", "Within 0.3 eV of their top, the valence bands have maxima at the zone-boundary point k = (1, 0, −0.5) (one valley, shared by 2 bands), at Γ (one valley, 0.17 eV lower), at Γ (one valley, 0.23 eV lower) and at the zone-boundary point k = (1, 0, −0.5) (one valley, 0.23 eV lower). Here k is in the reciprocal axes of the conventional cell. Valleys with a barrier of under 15 meV between them count as one. Where two bands cross, the interpolation can make the crossing look like a valley.", "The sums count the calculated bands' states within 1.2 eV of the band edges, with BoltzTraP2's limit on the Fermi function's argument (fd._FD_XMAX) set to 60. For the second set, our script finds the mean squared velocity at each energy in bins of 0.005 meV, on up to eight randomly shifted k-meshes.", "BoltzTraP2 interpolated the bands from 949 k-points that symmetry leaves distinct, and misses further points near the edges by about 1 meV. The crystal's lattice planes lie up to 9.1 Å apart, so each k-point near a band edge was put on a line of 16 across the zone, at right angles to those planes. As a check, the sums were repeated with lines of half as many, and with a Fourier series that is smoother from one line to the next, each time with other random shifts. That changes the given tables of Seebeck coefficients and conductivities by 2% or less, with a coefficient's size taken as at least 86 μV/K and at most 500.", "The highest power factor is sought among the dopings of 10¹⁷ to 10²¹ per cm³ that give the coefficient the carriers' own sign, and leave the Fermi level within 0.5 eV of the gap. At 600 and 900 K it is still rising at one of those limits."]}, "run_times": {"this_property": ["r²SCAN+SOC single point with band energies, 2 runs (30 atoms, 30 k-points): 39 s (bands at 35 k-points) and 80 s (bands at 84 k-points) on 16 vCPUs (AMD EPYC).", "r²SCAN+SOC single point with band energies, 6 runs (30 atoms, 30 k-points): from 86 s to 7.8 min (both of those: bands at 143 k-points) on 16 vCPUs (Intel Xeon), summing to 25 min.", "BoltzTraP2, band interpolation and Boltzmann transport, 3 runs (30 atoms, 27 bands): from 42 s (481 irreducible k-points) to 51 s (949 irreducible k-points) on 4 vCPUs (Intel Xeon), summing to 2.4 min.", "BoltzTraP2, band interpolation and search for valleys (30 atoms, 27 bands, 95 irreducible k-points): 2 s on 4 vCPUs (AMD EPYC).", "Together these used 7.3 vCPU-hours."]}}